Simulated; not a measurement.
{"formula": "CuRh2S4", "space_group": "Fd-3m", "property": "the elastic constants, and the bulk, shear and Young's moduli, in a hybrid", "method": {"name": "small strains in a hybrid, starting from the crystal as relaxed in B3LYP", "program": "dft", "run_in": "B3LYP", "as_run": ["The DFT code strained the relaxed crystal in B3LYP. Its stresses are corrected for a coarse k-mesh by runs of r²SCAN. r²SCAN has next to no gap there, so a second coarse mesh checks that correction. With unscreened exchange a metal's shear constants may be further off."], "in_general": "The crystal is strained slightly along each independent direction, in the hybrid that relaxed it and its own magnetic order. Each cell's atoms are relaxed on a coarse k-mesh, and r²SCAN's change of stress on a fine one corrects for that, except in a magnetic or correlated insulator, or where a strain nearly closes r²SCAN's gap. The moduli are Hill's means at 0 K. The DFT code relaxes the crystal and each strained cell's atoms, and gives the stresses. Our own scripts combine them and fit the constants.", "caveats": ["Those differ slightly, which adds to the error of any difference between the runs, and can by itself fail a check."]}, "caution": "Some of these results are doubtful; see the notes after them.", "values": {"bulk_modulus_in_GPa": 100, "shear_modulus_in_GPa": 16, "Young's_modulus_in_GPa": 45}, "structure": {"origin_choice": 2, "cell": {"a": 9.978}, "sites": [["Cu", "8a", 0.125, 0.125, 0.125], ["Rh", "16d", 0.5, 0.5, 0.5], ["S", "32e", 0.2605, 0.2605, 0.2605]], "relaxed_in": "B3LYP", "starting_structure": "a measured one from the Crystallography Open Database"}, "notes_on_the_results": {"notes": ["The DFT code strained the relaxed crystal in B3LYP. Its stresses are corrected for a coarse k-mesh by runs of r²SCAN. r²SCAN has next to no gap there, so a second coarse mesh checks that correction. With unscreened exchange a metal's shear constants may be further off.", "Elastic constants in GPa (atoms relaxed under strains of about 2%): C₁₁ = 156, C₁₂ = 72.0, C₄₄ = 7.1.", "A polycrystal, by Hill's mean: bulk modulus 99.9 GPa, shear modulus 15.8 GPa, Young's modulus 45.1 GPa, Poisson's ratio 0.42. The crystal is so anisotropic that the mean is only a rough guide, since Reuss's and Voigt's bounds put the shear modulus between 10.7 and 21.0 GPa.", "With 64 k-points on the coarse mesh in place of 27, the bulk and shear moduli are 99.8 and 16.9 GPa, and single strains' stiffnesses move by up to 13%.", "Held at B3LYP's lattice and not its own, and with its atoms relaxed, r²SCAN gives a bulk modulus of 90.4 GPa and a shear modulus of 35.0 GPa."], "on_the_method": {"caveats": ["With 64 k-points on the coarse mesh in place of 27, the bulk and shear moduli are 99.8 and 16.9 GPa, and single strains' stiffnesses move by up to 13%."]}}, "run_times": {"this_calculation": ["r²SCAN relaxation in a fixed cell for the elastic constants, 3 runs (14 atoms, 8×8×8 k-mesh): from 26 s (3 steps) to 1.7 min (5 steps) on 16 vCPUs (Intel Xeon), summing to 3.7 min.", "B3LYP relaxation in a fixed cell for the elastic constants, 2 runs (14 atoms, 3×3×3 k-mesh): 3.4 min (4 steps) and 3.7 min (5 steps) on 16 vCPUs (Intel Xeon).", "r²SCAN single point for the elastic constants, 4 runs (14 atoms): from 6 s (3×3×3 k-mesh) to 9 s (4×4×4 k-mesh) on 4 vCPUs (AMD EPYC), summing to 29 s.", "r²SCAN single point for the elastic constants, 2 runs (14 atoms, 8×8×8 k-mesh): 18 to 22 s each on 16 vCPUs (Intel Xeon).", "B3LYP single point for the elastic constants, 2 runs (14 atoms, 4×4×4 k-mesh): 1.8 min each on 16 vCPUs.", "Together these used 4.0 vCPU-hours."]}}